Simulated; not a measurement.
{"formula": "CaMn2P2", "space_group": "P-3m1", "property": "magnetocrystalline anisotropy and orbital moments", "method": {"name": "r²SCAN with spin–orbit coupling, in the projected form, by second variation, without the spins' canting", "program": "dft", "known_error": "On insulators with first-row d³ or high-spin d⁵ ions in our tests, it missed the measured anisotropy by up to 0.35 meV per magnetic atom. On eight of those in the DFT code, second variation missed by up to 0.13 meV, which was half of that crystal's measured value, and gave the wrong sign for one with a tiny anisotropy. r²SCAN has no unique form for spins that can tilt. On 60 random magnets with small cells, in the DFT code but with older PAW data and coarser k-meshes, the spin–orbit part in its multicollinear form, which we trust less, differed from the projected form's by a median of 21%, and had the other sign for 6."}, "notes": ["These values belong to the calculated collinear order, which may well not be the real one, and another order would have others.", "The anisotropy is for 0 K, and includes the dipolar energy. We haven't tested the orbital moments against measurements.", "The remaining notes are on the crystal's structure and ground state.", "r²SCAN can choose the wrong magnetic order, or give one to a crystal that really has none."], "caution": "Some of these results are doubtful; see the notes after them.", "values": {"anisotropy_constant_MJ_per_m3": 0.057, "anisotropy_energy_meV_per_magnetic_atom": 0.017, "easy_axis": "a", "hard_axis": "[0.50 1 0.87]", "direction_is_clear_of_the_known_error": false, "orbital_moments_μB": {"spins along a": {"Mn": 0.007}, "spins along [0.50 1 −0.30]": {"Mn": 0.007}}}, "structure": {"cell": {"a": 4.05, "c": 6.836}, "sites": [["Ca", "1a", 0, 0, 0], ["Mn", "2d", "1/3", "2/3", 0.3737], ["P", "2d", "1/3", "2/3", 0.734]], "relaxed_in": "r²SCAN", "starting_structure": "a calculated one from the Materials Project"}, "measured": ["The measured direction of the moments is in the basal plane, turning in a cycloid, at 5 K, by neutron diffraction, on a single crystal (Islam et al., arXiv:2501.02122, 2025).", "A measured direction is that of the real order, which may not be the calculated one, and can change with temperature."], "ground_state": {"method": "r²SCAN", "program": "dft", "energy_above_hull_meV_per_atom": 0, "magnetic_order": "antiferromagnetic"}, "notes_on_the_results": {"notes": ["In the calculated order, spins are opposed in 2/3 of the Mn–Mn pairs at 2.91 Å and in 2/3 at 4.05 Å. The real crystal's pattern can be another.", "Spin–orbit coupling is added to the collinear state by second variation. In r²SCAN the spin moments within atomic spheres are Mn ±3.84 μB. Without spin–orbit coupling, and on a rough k-mesh, the gap is about 0.9 eV.", "The easiest direction comes out as a. Spins along [0.50 1 −0.30] cost 0.0172 meV per magnetic atom more, and along [0.50 1 0.87], the hardest, 0.0456. The barrier between the first two is K = 0.057 MJ/m³. K is less than semilocal functionals usually miss by in an insulator, so which direction is easier isn't settled. The order has less symmetry than the crystal, and this is for the domain whose spins are reversed by the shortest step along [110] and kept by that along a.", "In meV per magnetic atom, the energy along [0.50 1 −0.30] less that along a is made of +0.0308 from spin–orbit coupling in second variation and −0.0136 from the dipolar fields between the atoms (without a sample's shape). Half the change in each element's spin–orbit energy is Ca −0.0004, Mn +0.0298, P +0.0012. That splits what two elements cause together equally between them, and would add up to the first part if second order were exact.", "Orbital moments are means over a site's atoms, projected on orthogonalised (Löwdin) atomic orbitals, in second variation, and positive where parallel to the atom's spin.", "The dipolar part is summed over the spin density of the run without spin–orbit coupling. It leaves out each atom's field on itself, taking an atom to be all the points that lie nearest to it. With touching spheres as the atoms, it would be −0.0129 meV per magnetic atom, in place of −0.0136.", "In its projected form, r²SCAN sees the spin density only along the direction that is being tested, so a tilt of the spins away from that direction has no exchange field. Symmetry lets the spins cant when they lie along some of these directions. The projected form leaves out the energy of that canting, which can exceed the whole anisotropy, and reverse its sign. Second variation in the multicollinear form, which includes canting but can also give an ion a false anisotropy, above all one of spin ½, would make the whole energy along [0.50 1 −0.30] less that along a +0.0216 meV per magnetic atom, in place of +0.0172.", "The finest k-mesh has 400 points, with a smearing of 0.05 eV. The directions are compared by their free energies at that smearing. The PAW data and the cutoff, of 528 eV, are the defaults of the DFT code.", "The remaining notes are on the crystal's structure and ground state.", "In its magnetic order, a distortion strains the crystal by up to 0.3% and shifts atoms by up to 0.03 Å, which is averaged out in the structure that is given.", "Without a U, the gap in r²SCAN of a compound with moments on an open d shell can be several times too narrow."]}, "run_times": {"this_property": ["r²SCAN single point (20 atoms, 50 k-points, spin-polarised): 55 s on 4 vCPUs (Intel Xeon).", "NumPy and SciPy, dipolar sum over the spin density: 22 s on 4 vCPUs (Intel Xeon).", "r²SCAN single point with force-theorem magnetic anisotropy, continued from the converged state, 3 runs (20 atoms, 50 k-points, spin-polarised): from 3.6 min to 16 min (400-point k-mesh for the non-self-consistent bands) on 4 vCPUs (Intel Xeon), summing to 35 min.", "Together these used 2.4 vCPU-hours."]}}